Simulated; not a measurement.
{"formula": "Li2UI6", "space_group": "P-31c", "property": "refractive index and optical absorption", "method": {"name": "r²SCAN+rVV10 by independent particles, moved to HSE06's gap, without excitons, local fields, phonons or spin–orbit coupling", "program": "dft", "known_error": "We have no test on magnets, and in our tests on 54 other crystals with direct gaps over 1.2 eV, it missed the refractive index measured below the gap by 3% on average."}, "notes": ["Spin–orbit coupling, which is left out, splits a partly filled f shell, and may change the gap and this spectrum markedly.", "The onsets share the error of HSE06's gap. We have no test on such magnets, and in our tests on four magnetic dioxides of actinides HSE06 missed the measured gap by 0.3 eV on average.", "The remaining notes are on the crystal's structure and ground state.", "A partly filled 5f shell has several states in r²SCAN, and a calculation can end in one that is up to 0.1 eV per atom above the lowest, with another gap and another ranking of the magnetic orders.", "The ground state's moments on uranium are the spins alone, without the orbital moments that spin–orbit coupling brings. The real moments on uranium, and their order, may be quite different, or they may vanish.", "r²SCAN puts the filled 5f levels of uranium too high and the empty ones too low, so the real gap may be much wider than r²SCAN's, as it was by 1.5 to 2 eV in our tests of three dioxides.", "With spin–orbit coupling a gap in r²SCAN+rVV10 is usually too narrow, so it needn't be nearer the real one than the gap without.", "r²SCAN+rVV10 can choose the wrong magnetic order, or give one to a crystal that really has none."], "caution": "Some of these results are doubtful; see the notes after them.", "values": {"refractive_index_at_long_wavelengths": 2.04, "electronic_permittivity": 4.17, "refractive_index_at_589_nm": 2.12, "refractive_index_at_589_nm_by_polarisation": {"across c": 2.14, "along c": 2.1}, "birefringence_at_long_wavelengths": 0.035, "birefringence_at_589_nm": 0.048, "abbe_number": null, "onset_of_direct_absorption_at_1_per_μm_eV": 2.62, "onset_above_band_gap_eV": 0.02, "onset_of_direct_absorption_at_10_per_μm_eV": 3.47, "direct_absorption_at_589_nm_per_μm": 0, "efficiency_of_an_ideal_solar_cell_0.5_μm_thick_by_direct_absorption_percent": 4.2}, "structure": {"cell": {"a": 7.371, "c": 13.821}, "sites": [["Li", "2a", 0, 0, 0.25], ["Li", "2c", "1/3", "2/3", 0.25], ["U", "2d", "2/3", "1/3", 0.25], ["I", "12i", -0.0019, 0.3313, 0.6252]], "relaxed_in": "r²SCAN+rVV10", "starting_structure": "a calculated one from the Materials Project"}, "ground_state": {"method": "r²SCAN+rVV10", "program": "dft", "energy_above_hull_meV_per_atom": 0, "magnetic_order": "antiferromagnetic", "kind_of_order_is_decided_in_this_method": false}, "notes_on_the_results": {"notes": ["Every transition is moved up by 1.57 eV, which makes the least direct gap 2.60 eV, as in HSE06. That is also its band gap.", "The transition across r²SCAN+rVV10's least direct gap, at A, is forbidden or nearly so: its Kane energy 2|p|²/m is under 0.01 eV. No transition at that point up to 3.0 eV higher has a mean Kane energy of 1 eV.", "Some polarisation reaches 1 per μm at 2.60 eV, but from 2.74 to 3.13 eV none does, and only at 3.38 eV do they all. By axis, it is first reached at 2.61 eV across c and 3.36 eV along c. In between, the strongest absorption falls back to 0.00 per μm, at 2.88 eV.", "Up to 10 eV, the mean ε₂, smoothed, has peaks of 1.4 at 3.6 eV, 3.0 at 4.8 eV, 4.3 at 6.1 eV and 8.0 at 9.0 eV.", "The mean index rises by 0.0893 from 656 to 486 nm, for an Abbe number of 12.6, which doesn't count, since the crystal absorbs at or near those wavelengths.", "Sunlight (AM1.5G) offers 5.0 mA/cm² above the band gap of 2.60 eV, of which a film 500 nm thick on a mirror, with no reflection at its front, absorbs 2.0. With only the radiative loss of a perfect absorber with that gap, a film's efficiency would be 4.2%. That is as uncertain as the absorption near the edge.", "The shift exceeds the gap that it corrects, so the strength of the absorption near the edge is uncertain. Where that absorption is strong, the index is uncertain too, even at long wavelengths. In a magnet one shift for all transitions is crude, and those within an ion's own shell, which colour many such crystals, are missing. Its magnetic order, with its orbitals, has less symmetry than the given structure, and so adds to any difference between polarisations. Domains, or warmth, would average that part out. Local fields would lower the index and the absorption most for light polarised perpendicular to its layers. In our tests on four layered semiconductors, that index less the one within the layers was 0.2 to 0.6 too high, so a large birefringence may be half the real one, and a small one many times too small or of the wrong sign. With uranium, spin–orbit coupling could lower the edge by anything from almost nothing to about 1.2 eV, depending on which states form it. If p, d or f levels of uranium and I form a band edge, spin–orbit coupling mixes them, which can brighten a weak or forbidden transition, though not one that parity forbids, and can shrink the spread between polarisations. r²SCAN+rVV10 misplaces the f levels of uranium, so the transitions from or to them are unreliable.", "The order of its spins splits polarisations that the given structure makes alike, so the spread of the onsets is unsure, and the birefringence may owe something to that order.", "A weaker band lies below the main absorption, and the onset at 1 per μm may be either's.", "The remaining notes are on the crystal's structure and ground state.", "The magnetic order is undecided, since the lowest states are too close to rank with confidence.", "The gap depends on the order: in r²SCAN+rVV10 and on the same k-points, another state, with a net moment of 2.0 μB per formula unit, has a gap that is 0.06 eV narrower.", "A distortion to a lower symmetry strains the crystal by up to 0.3% and shifts atoms by up to 0.01 Å, which is averaged out in the structure that is given."]}, "run_times": {"this_property": ["HSE06 single point with band energies, 2 runs (18 atoms, 12 k-points, bands at 6 k-points, spin-polarised): 22 to 26 min each on 32 vCPUs (AMD EPYC).", "PBEsol+U single point, 2 runs (18 atoms, 4 k-points, spin-polarised): 30 s to 8.0 min each on 4 vCPUs (AMD EPYC).", "PBEsol+U search for the lowest filling of the orbitals (18 atoms, 4 k-points, spin-polarised, light settings): 9.0 min on 4 vCPUs (AMD EPYC).", "r²SCAN+rVV10 single point with independent-particle optics, 2 runs (18 atoms, 75 k-points, spin-polarised): 11 min (1 k-point for the optics, 55 empty bands) and 84 min (134 empty bands) on 16 vCPUs (AMD EPYC).", "Together these used 52 vCPU-hours."]}}